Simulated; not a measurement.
{"fragment": "TaF", "formula": "TaF", "face": "ε-TaN(10-11)", "about": "Part of a network of reactions for the thermal atomic layer deposition of TaN on itself. The slab was cut from the crystal at rev-vdW-DF2's lattice (a = 5.210, c = 2.913 Å), and is 9.2 Å thick, with its lowest 58% of atoms held and N outermost. In rev-vdW-DF2 it had the lowest surface energy of 12 endings with the film's own formula, of 4 low-index faces that aren't polar, each in its smallest cell. In rev-vdW-DF2's tests of this slab with Cl, CO and an adatom, a finer k-mesh than the energies' moved an energy of adsorption by up to 0.02 eV (0.7%), a wider cell (where the site was the same) by 0.006 eV (0.3%), and more held layers by 0.03 eV (1.1%), where the percentages are of those energies' mean size. Vibrations are taken on a rigid slab, so by the reduced mass the stretch of a bond to one of its N, other than H's, can be a quarter or more too low. The film is taken to be this form of the crystal, though it may grow in another, or be amorphous.", "method": "Plane-wave PAW DFT. rev-vdW-DF2 made the structures and vibrations, from starts that learned potentials proposed, and r²SCAN+rVV10, optB88-vdW and RPBE are single points on those structures. optB88-vdW is close kin to rev-vdW-DF2, so their agreement shows little, and RPBE has no dispersion, so it binds large fragments too weakly. A star marks what is adsorbed. Each fragment is alone in its cell on a clean face, where a film that grows is crowded and rough. Energies are electronic, with no zero-point energy unless they say so. The slab is Ta48N48, with its lowest 56 atoms held, in a cell of 1.12 nm² by 25 Å, with a dipole correction. Its k-mesh is 2×2 shifted for structures and 3×3 shifted for energies, which are extrapolated from a Gaussian smearing of 0.2 eV. Each energy had a search for lower electronic states. rev-vdW-DF2's also tested for a magnet, and the other methods have spin only where it found one. Free molecules and solids were relaxed in rev-vdW-DF2 too, in cells and meshes of their own, and each method has one cutoff for them and the slab. Atoms count as bonded within 1.22 times the sum of their covalent radii plus 0.1 Å, and hollows of different stacking aren't told apart. Wavenumbers are with the slab held still, so by the reduced mass the stretch of a bond to one of its atoms is too low, by up to about half where that atom is much the lighter.", "search": "The learned potential PET-MAD relaxed 40 starts, which were made by docking it at random sites. It then tried 16 changes to the lowest. Another learned potential relaxed 48 more starts. DFT relaxed 2 of the proposed structures.", "known_errors": ["Against 9 binding energies of H, O and small molecules on Ru, Rh and Ir, derived from measurements, the mean absolute error was 0.33 eV (29% of the mean size) in rev-vdW-DF2, 0.49 (43%) in r²SCAN+rVV10, 0.33 (29%) in optB88-vdW and 0.29 (25%) in RPBE. In rev-vdW-DF2, all of them were too strong. RPBE's error is mostly that of NH₃ and two alkanes, which it binds too weakly or not at all. In rev-vdW-DF2, 7 differences between them of over 0.2 eV (0.61 on average) were 25% off, and 100% had the right sign. So rev-vdW-DF2 missed our pass mark (0.2 eV and 25%, with differences under 50% off and 85% right in sign). Trends between faces are barely tested. No measured case had a halogen, a precursor or a large ligand, or was on Mo or a compound.", "In all 26 whole reactions that were checked against tabulated enthalpies (of metal halides, carbonyls and RuO₄), all four methods put the way from the gaseous precursor to the film too far uphill, by a mean 1.6 to 1.9 eV a molecule (47% to 57% of the mean size). Their spread doesn't show this error, and how it's shared among the steps is unknown.", "A random 75 early fragments were searched again, about three times as hard and from another seed. In rev-vdW-DF2 that found a state over 0.1 eV lower (3% of a mean formation energy) in 6 of them, by at most 0.8 eV. The larger ones among them had had about 50 to 65 starts on PET-MAD, where later ones have 112."], "formation_energy_eV": {"reaction": "Ta(solid) + HF(g) → TaF* + 0.5 H2(g)", "rev-vdW-DF2": -1.42, "r²SCAN+rVV10": -1.48, "optB88-vdW": -1.55, "RPBE": -1.19, "range": "0.36 eV, 26% of their mean size (0.13 eV without RPBE)", "signs": "agree"}, "in_rev-vdW-DF2": {"bonded": "Ta to 2 N and 4 Ta", "bonds_to_the_slab_Å": {"Ta1–N(s)": [1.99, 2.07], "Ta1–Ta(s)": [2.85, 2.88, 3.1, 3.38]}, "own_bonds_Å": {"Ta1–F2": 1.9}, "bader_charge_e": 0.74, "bader_charges_e": {"Ta1": 1.43, "F2": -0.69}, "work_function_eV": {"clean": 4.28, "with_it": 4.71}, "d_band_centre_of_the_bonded_atoms_when_clean_eV": 0.95, "largest_move_of_a_slab_atom_Å": 0.2, "wavenumbers_cm-1": "51 78 123 171 172 628", "poses_and_their_eV_above_it_on_the_structures_mesh": [["Ta to 2 N and 4 Ta", 0.0], ["Ta to 2 N and 4 Ta; F to 1 Ta", 0.57]], "structure_Å": "Ta1 0.00 0.00 1.00; F2 0.04 0.33 2.86; Ta(s) -1.69 0.21 -1.28; Ta(s) 0.32 -2.47 -0.86; Ta(s) 0.25 2.79 -0.88; N(s) 0.38 0.74 -0.89; Ta(s) 2.47 0.10 -0.49; N(s) -1.20 -1.36 0.17"}, "run_times": ["a search for a fragment's poses with the learned potential PET-MAD (98 atoms): 124 s on 16 vCPUs (AMD EPYC).", "relaxations with a learned potential, and not DFT (98 atoms): 5 s on one shared H100.", "rev-vdW-DF2 relaxation of a slab, 3 runs (96 to 98 atoms): 72 to 665 s each on 16 vCPUs (AMD EPYC, Intel Xeon).", "rev-vdW-DF2 single point on a slab, with a search for lower electronic states, 3 runs (96 to 98 atoms): 51 to 1,028 s each on 16 vCPUs (Intel Xeon).", "r²SCAN+rVV10 single point on a slab, with a search for lower electronic states, 2 runs (96 to 98 atoms): 357 to 514 s each on 16 vCPUs (Intel Xeon).", "optB88-vdW single point on a slab, with a search for lower electronic states, 2 runs (96 to 98 atoms): 78 to 103 s each on 16 vCPUs (AMD EPYC).", "RPBE single point on a slab, with a search for lower electronic states, 2 runs (96 to 98 atoms): 87 to 153 s each on 16 vCPUs (AMD EPYC, Intel Xeon).", "rev-vdW-DF2 force constants of an adsorbate by finite differences in the DFT code (98 atoms): 566 s on 16 vCPUs (Intel Xeon)."]}